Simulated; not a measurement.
{"formula": "KGeIO6", "space_group": "P312", "property": "band gap under pressure", "method": {"name": "r²SCAN, from cells of slightly less and more volume with the shape and atoms relaxed, at 0 K", "program": "dft", "known_error": "In our tests of r²SCAN on nine mostly stiff crystals without moments, the gap's dE/d ln V was on average 1.0 eV from the measured one and its dE/dP 7 meV per GPa, though a soft crystal's error per GPa can be many times that."}, "notes": ["The slopes leave out spin–orbit coupling, which can change them.", "The remaining notes are on the crystal's structure and ground state.", "The gap in r²SCAN is typically 20 to 30% too narrow, by our tests."], "values": {"gap_slope_with_pressure_meV_per_GPa": 57.0, "gap_slope_with_log_volume_eV": -2.72, "least_direct_gap_slope_with_log_volume_eV": -2.78, "hydrostatic_bulk_modulus_GPa": 47.7}, "structure": {"cell": {"a": 5.028, "c": 6.05}, "sites": [["K", "1a", 0, 0, 0], ["Ge", "1d", "1/3", "2/3", 0.5], ["I", "1f", "2/3", "1/3", 0.5], ["O", "6l", 0.3822, 0.002, 0.6764]], "relaxed_in": "r²SCAN", "starting_structure": "a calculated one, made by putting other elements into a structure from the Materials Project or the Crystallography Open Database and relaxing it with the learned potential PET-OMat"}, "ground_state": {"method": "r²SCAN", "program": "dft", "energy_above_hull_meV_per_atom": 6, "band_gap_eV": 3.47, "band_gap_with_spin_orbit_eV": 3.47, "magnetic_order": "none"}, "notes_on_the_results": {"notes": ["With 2% less and more volume (steps of 0.02 in ln V), and the shape and atoms relaxed, the pressure changes by +1.00 and −0.91 GPa, which is a bulk modulus of 47.7 GPa. Each 1% of volume changes a by 0.11% and c by 0.78%.", "The r²SCAN gap changes by +54 meV when squeezed and by −55 meV when stretched, so dE/d ln V is −2.72 eV and dE/dP is 57.0 meV per GPa.", "The least direct gap changes by +55 meV when squeezed and by −56 meV when stretched, so its dE/d ln V is −2.78 eV and its dE/dP is 58.2 meV per GPa."]}, "run_times": {"this_property": ["r²SCAN relaxation in a fixed cell, 5 runs (9 atoms, 294 k-points): from 7 s (1 step) to 20 s (4 steps) on 16 vCPUs (Intel Xeon), summing to 56 s.", "r²SCAN single point with band energies, 3 runs (9 atoms, 81 k-points, bands at 40 k-points): 14 s each on 4 vCPUs (Intel Xeon), summing to 42 s.", "Together these used 18 vCPU-minutes."]}}